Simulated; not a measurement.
{"formula": "Na3VOS3", "space_group": "Cmc2_1", "property": "spontaneous polarisation and its reversal", "method": {"name": "r²SCAN, by the Berry phase along a path from a relaxed non-polar structure, at 0 K", "program": "The DFT code, with our own scripts for that structure, the path, the branch and the barrier", "known_error": "No measurement tests this route's polarisation, but those of 22 ferroelectric phases were typically 28% from the measured ones in our tests."}, "notes": ["The polarisation by this route is the change from the reference, a non-polar structure halfway to the reversed crystal, on the one branch that the Berry phase follows over 10 points of a path from there to the crystal, which are interpolated and not relaxed. It is the charge that this route carries, and one that moves other atoms, or turns whole molecules, can give another size or the opposite sign.", "The reference was relaxed with its symmetry held, and is given with its own axes, origin and order of sites.", "The shifts of the crystal's sites run from the reference to the crystal, and are measured from the mean of the O atoms.", "The reference is the top of the path. Another route could be easier.", "The ideal field comes from the path's steepest slope of the energy against the polarisation, with the whole crystal turning over at once. Real crystals switch at far lower fields, by moving the walls between domains, if they don't break down first.", "The remaining notes are on the crystal's structure and ground state.", "In our tests on thirteen oxides of pentavalent V, the gap in r²SCAN was from 13% narrower than the measured one to 30% wider, and more often wider."], "caution": "Some of these results are doubtful; see the notes after them.", "structure": {"cell": {"a": 9.652, "b": 11.871, "c": 5.87}, "sites": [["Na", "4a", 0, 0.1186, 0], ["Na", "8b", 0.2065, 0.3794, 0.02], ["V", "4a", 0, 0.2965, 0.419], ["O", "4a", 0, 0.3014, 0.1374], ["S", "4a", 0, 0.1187, 0.5158], ["S", "8b", 0.1895, 0.376, 0.5344]], "relaxed_in": "r²SCAN", "starting_structure": "a measured one from the Crystallography Open Database"}, "values": {"spontaneous_polarisation_μC_per_cm2": null, "switching_barrier_upper_bound_meV_per_atom": 471, "polar_well_depth_upper_bound_meV_per_atom": null, "ideal_switching_field_upper_bound_MV_per_cm": 199, "polarisation_by_this_route_μC_per_cm2": 45.1, "its_components_along_the_axes_μC_per_cm2": {"c": -45.1}, "quanta_between_branches_μC_per_cm2": {"c": 28.0}, "shifts_along_the_polarisation_Å": {"Na1": 0.81, "Na2": 0.69, "V": 1.28, "O": 0.0, "S1": 0.71, "S2": 0.6}, "reference_band_gap_eV": 0.89, "reference_energy_above_the_crystal_meV_per_atom": 471, "reference_structure": {"space_group": "Cmcm", "cell": {"a": 10.004, "b": 12.199, "c": 5.147}, "sites": [["Na", "4c", 0, 0.1157, 0.25], ["Na", "8g", 0.2054, 0.3594, 0.25], ["V", "4c", 0, 0.6975, 0.25], ["O", "4c", 0, 0.2955, 0.25], ["S", "4c", 0, 0.8756, 0.25], ["S", "8g", 0.1837, 0.611, 0.25]]}}, "ground_state": {"method": "r²SCAN", "program": "dft", "energy_above_hull_meV_per_atom": 0, "magnetic_order": "none"}, "notes_on_the_results": {"notes": ["The polarisation is given as this route's and not as the crystal's, since a path with a barrier of over 300 meV per atom doesn't show that a field could reverse the crystal.", "The path has a gap at every point that was calculated.", "The reference lies so high that it says little of how firmly the crystal is polar, and no depth is given for the polar well.", "The search went on to far references, which take a large shear, or a shift of over 1.2 Å for some atom or 0.56 Å as a root mean square, but any that DFT was given couldn't be relaxed, or changed too far as it relaxed."]}, "run_times": {"this_property": ["r²SCAN relaxation (16 atoms, 32 k-points, 9 steps): 26 s on 4 vCPUs (AMD EPYC).", "r²SCAN relaxation, 3 runs (16 atoms): from 7 s (54 k-points, 2 steps) to 21 s (30 k-points, 21 steps) on 16 vCPUs (AMD EPYC), summing to 44 s.", "r²SCAN single point (16 atoms, 120 k-points): 16 s on 4 vCPUs (AMD EPYC).", "r²SCAN single point (16 atoms, 400 k-points): 13 s on 16 vCPUs (AMD EPYC).", "r²SCAN single point with band energies (16 atoms, 72 k-points, bands at 87 k-points): 13 s on 16 vCPUs (AMD EPYC).", "r²SCAN single point with band energies, 2 runs (16 atoms, 72 k-points): 12 s (bands at 18 k-points) and 18 s (bands at 7 k-points) on 4 vCPUs (AMD EPYC).", "r²SCAN single point with Berry-phase polarisation, 12 runs (16 atoms, 200 k-points): 32 to 53 s each on 16 vCPUs (AMD EPYC), summing to 8.5 min.", "Together these used 2.7 vCPU-hours."]}}